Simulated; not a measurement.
{"formula": "BaAgBr3", "space_group": "C2/m", "property": "effective masses", "method": {"name": "r²SCAN+rVV10 without spin–orbit coupling or phonons, as the bare bands' conductivity masses, averaged over each edge's carriers at 300 K", "program": "The DFT code and BoltzTraP2 26.3.1", "known_error": "In our tests against HSE06 with spin–orbit coupling, r²SCAN's mean masses were 8% off for the electrons of 12 semiconductors and 13% off for the holes of nine, which were mostly too light."}, "notes": ["A carrier's mass is the harmonic mean over directions.", "The distance to the next band is the least at one k-point, among the states within 0.1 eV of the edge.", "The remaining notes are on the crystal's structure and ground state.", "r²SCAN+rVV10 puts Cu's and Ag's filled d levels too high, so such a compound's gap is typically 1 to 2 eV too narrow, and can close."], "structure": {"cell": {"a": 14.095, "b": 9.887, "c": 4.719, "beta": 88.83}, "sites": [["Ag", "4g", 0, 0.2018, 0], ["Ba", "4i", 0.2601, 0, 0.2315], ["Br", "4i", 0.1047, 0, 0.7381], ["Br", "8j", 0.1444, 0.3076, 0.2699]], "relaxed_in": "r²SCAN+rVV10", "starting_structure": "a calculated one from the Alexandria database"}, "values": {"electron_mass_mₑ": 0.37, "electron_masses_by_direction_mₑ": {"at 9° from [101]": 0.31, "across that direction": 0.4}, "electron_density_of_states_mass_mₑ": 0.36, "effective_density_of_conduction_states_at_300_K_per_cm3": 5.4e+18, "conduction_bottom_at": "Γ", "distance_to_the_next_conduction_band_eV": 0.78, "hole_mass_mₑ": 1.3, "hole_masses_by_direction_mₑ": {"along b": 0.63, "at 14° from [101]": 2.1, "at 32° from the normal to the ab plane": 4.5}, "hole_density_of_states_mass_mₑ": 1.7, "effective_density_of_valence_states_at_300_K_per_cm3": 5.4e+19, "valence_top_at": "Γ", "distance_to_the_next_valence_band_eV": 0.2}, "ground_state": {"method": "r²SCAN+rVV10", "program": "dft", "energy_above_hull_meV_per_atom": 59, "magnetic_order": "none"}, "run_times": {"this_property": ["r²SCAN+rVV10 single point with band energies, 6 runs (10 atoms, 32 k-points): from 4 s (bands at 51 k-points) to 30 s (bands at 320 k-points) on 16 vCPUs, summing to 63 s.", "BoltzTraP2, band interpolation and Boltzmann transport (10 atoms, 4 bands, 606 irreducible k-points): 18 s on 4 vCPUs (Intel Xeon).", "Together these used 18 vCPU-minutes."]}}